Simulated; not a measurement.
{"formula": "RhAsTe", "space_group": "Pca2_1", "property": "electric field gradients and quadrupole couplings", "method": {"name": "r²SCAN", "program": "dft", "known_error": "In our tests on 74 crystals, 83 quadrupole couplings of various elements lay typically 10% from the measured ones, and within 25% four times in five, though small ones can be far off."}, "notes": ["The gradients are for atoms at rest. Vzz is the tensor's principal value of largest size. A coupling is the size of eQVzz/h, for the isotope's tabulated quadrupole moment Q (Stone, IAEA, INDC(NDS)-0833, 2021).", "Spin–orbit coupling is left out, which can move the gradients at and beside Te. In our tests it moved some heavy elements' by next to nothing, and Bi's in Bi₂Se₃ by over half."], "caution": "The crystal's structure or ground state is in some doubt; see the notes after the results.", "structure": {"cell": {"a": 6.204, "b": 6.217, "c": 6.206}, "sites": [["Rh", "4a", 0.0109, 0.2345, 0], ["As", "4a", 0.1251, 0.1197, 0.3709], ["Te", "4a", 0.1185, 0.6365, 0.1152]], "relaxed_in": "r²SCAN", "starting_structure": "a calculated one from the Alexandria database"}, "values": {"sites": {"Rh": {"Vzz_1e21_V_per_m2": -4.39, "asymmetry": 0.13}, "As": {"Vzz_1e21_V_per_m2": 19.7, "asymmetry": 0.08, "Vzz_axis": "towards a neighbouring Te", "isotope": "75As", "quadrupole_coupling_size_MHz": 148, "highest_NQR_line_MHz": 74.1}, "Te": {"Vzz_1e21_V_per_m2": 18.2, "asymmetry": 0.1}}}, "ground_state": {"method": "r²SCAN", "program": "dft", "energy_above_hull_meV_per_atom": 8, "magnetic_order": "none"}, "notes_on_the_results": {"notes": ["Among the atoms of As, Vzz lies along 4 different directions.", "By Löwdin's projections, As's p orbital along the axis of Vzz holds 0.94 electrons, and the two across it 1.23 each on average. These counts move charge from anions to cations, so they compare only between sites with like neighbours, and to about 0.03 electron. In our tests such counts followed large changes of a gradient, but not always those of about 10%.", "The remaining notes are on the crystal's structure and ground state.", "The crystal lies 8 meV per atom above another structure of this formula, one built by analogy in space group Pbca.", "Without spin–orbit coupling, a narrow gap in r²SCAN of a compound of Sb, Te, Hg or Tl can be too wide as well as too narrow."]}, "run_times": {"this_property": ["r²SCAN single point with electric field gradients (12 atoms, 150 k-points): 26 s on 4 vCPUs (AMD EPYC).", "r²SCAN single point (12 atoms, 150 k-points): 36 s on 4 vCPUs (AMD EPYC).", "Together these used 4.1 vCPU-minutes."]}}